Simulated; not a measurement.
{"material": "amorphous SiO₂/largely crystalline HfO₂ with an oxide layer of P, at 10.9×10¹⁴ cations/cm²", "family": "thinner and thicker dipole layers between amorphous silica and largely crystalline hafnia", "design": {"dopant": "P", "codopant": null, "share": 50, "cations": 12}, "added_cations_1e14_per_cm2": {"P": 10.88}, "method": "Learned potentials made this structure. NEP89 quenched the two films, and PET-MAD relaxed them, and then, with every mass set to 25 u, melted the middle of the stack at 5000 K, held it at 3200 K for 4.5 ps, cooled it to 1400 K in 9 ps and then to 100 K, and relaxed it. r²SCAN at 500 eV (PAW, Γ point, dipole correction) then relaxed it for up to 12 steps, towards 0.12 eV/Å. Atoms tagged 0 stayed where the potentials put them, and those tagged 2 moved as one body. The undoped stacks' and crystalline oxides' values were calculated beforehand in the DFT code, with the same PAW files. A threshold shift is the vacuum step of a blank, which is the same stack with a layer of HfO₂, less this stack's. In trials with P alone, at eight cations a cell, no chain of bonds joined the silica to the hafnia in 3 of 16 cells. The shift of such a cell is that of two separate faces with the oxide between them, and not of a bonded gate stack. The blank's layer has as many cations as this one. What HSE06 adds to the blank is taken from a blank with eight. No cell was tested for whether bonds still join the silica to the hafnia.", "check_against_measurements": "At this dose the method failed its check. With La, Al and Y, mean shifts from the blank were 0.37 V off, where predicting no shift gives 0.29, though the three came out in the measured order. From the stack with no layer, which wasn't the check's zero, they were 0.20 V off. The measured values were interpolated or scaled from other doses, and the other elements and quantities are unchecked at this one. No measured shift was compared for P.", "limits": "There is no silicon channel, gate metal or fixed charge, and the layer was put at the interface by hand. The potentials have no explicit long-range electrostatics. PET-MAD's energies favour large dipoles more than r²SCAN's do, so it probably exaggerates differences between layers. The slab's free faces can set its gap. The melt's height is fixed by an assumed volume for each oxide, which the added thickness mostly repeats.", "note": "This is one small glass. Its step scatters from glass to glass by 0.6 to 1.2 V, depending on the layer, so only the mean of many is a prediction. A state's shares are as the DFT code divides it among the atoms, and another division would give other shares.", "zero_of_the_shifts": "The blank only adds HfO₂ to HfO₂, which should shift nothing, yet its vacuum step lies 0.41 ± 0.05 V from that of the stack with no layer, for an unknown cause. So the zero of these shifts is unsure by about that much, and those from the blank were mostly more negative than the measured ones.", "threshold_shift_of_all_cells_V": {"mean": -1.039, "standard_error": 0.156, "cells": 119, "mean_from_the_stack_with_no_layer": -0.634}, "r2SCAN": {"vacuum_step_hafnia_less_silica_eV": -1.072, "slab_gap_eV": 3.958, "highest_filled_state_shares": {"O": 0.95, "Si": 0.0, "Hf": 0.05, "P": 0.0}, "lowest_empty_state_shares": {"O": 0.39, "Si": 0.0, "Hf": 0.6, "P": 0.01}, "threshold_shift_V": -0.366, "largest_force_left_eV_per_angstrom": 0.094, "dopants": {"P": {"effective_coordination_number": 3.78, "oxygen_bond_angstrom": 1.532, "share_of_its_oxygens_on_Si": 0.05, "share_of_its_oxygens_on_Hf": 0.58}}, "Si_O_Si_bridges": 47, "oxygens_on_one_Si": 2, "O_O_bonds": 0}, "structure_from_the_learned_potentials": {"cell_angstrom": [10.5, 10.5, 32.0], "elements": "O Si Si O O Si Si O O Si O O O O O O Si Si O O O O O Si O O O O O Si O O Si Si Si O O O O O Si O Si O O Si O Si O O O O O O Si Si Si O Si O Si O O O O O Si Si Si O O O O O Hf O O O O O Hf O Hf O Hf O O O O Hf O O O O O Hf O Hf Hf O Hf O O Hf Hf O O O O Hf O O Hf O O Hf Hf O Hf Hf O Hf Hf O O O Hf O O O O Hf O Hf O O Hf Hf O O O O O O O O O O O P O O P O P O O O P O P O O P O P P P O O O P O O O O P O O P O O O O O O", "tags": "100010010110110111110011000011111010011100101100100110011100101100100111222212212121221211222221122221211212112212211212111111212112211222111111111111111111111111111111111111111111111111", "positions_angstrom": [[1.065, 3.413, 10.516], [0.858, 0.258, 6.404], [0.683, 7.931, 6.056], [0.767, 7.976, 7.686], [7.265, 2.203, 12.161], [5.648, 7.048, 6.311], [1.409, 3.101, 6.469], [4.141, 5.684, 12.146], [6.904, 7.275, 5.258], [3.134, 1.225, 11.606], [0.362, 9.115, 12.02], [8.52, 2.298, 7.932], [1.224, 6.718, 18.475], [6.317, 10.239, 11.746], [2.857, 6.079, 7.776], [2.856, 10.172, 11.967], [2.542, 5.993, 11.938], [6.204, 1.288, 11.358], [8.311, 8.669, 11.197], [1.954, 8.775, 9.948], [10.346, 3.455, 6.211], [1.143, 9.414, 5.522], [2.201, 2.214, 12.507], [9.604, 9.631, 11.165], [4.306, 6.373, 5.655], [8.108, 4.556, 6.71], [7.948, 8.412, 7.343], [8.141, 2.042, 5.458], [9.226, 0.574, 11.856], [7.728, 2.673, 9.289], [9.408, 5.177, 14.652], [2.198, 5.981, 10.34], [5.348, 6.2, 11.179], [8.178, 8.204, 5.722], [6.732, 8.916, 10.933], [1.36, 10.481, 7.927], [1.685, 6.778, 5.528], [2.757, 1.495, 10.038], [6.441, 9.242, 9.358], [2.333, 7.541, 12.366], [8.206, 0.493, 6.012], [6.148, 6.028, 7.459], [8.813, 1.927, 12.627], [6.993, 0.261, 7.107], [1.622, 4.832, 12.647], [1.913, 8.896, 11.588], [1.627, 2.932, 8.056], [8.802, 3.104, 6.535], [10.054, 9.672, 9.593], [5.395, 8.51, 7.04], [6.852, 3.969, 8.961], [8.661, 3.44, 10.418], [4.723, 6.249, 9.674], [9.749, 0.4, 6.526], [2.838, 5.842, 6.182], [2.245, 2.933, 9.51], [8.132, 4.998, 10.711], [6.61, 5.199, 11.241], [6.639, 9.308, 7.775], [1.596, 1.596, 5.836], [1.094, 3.357, 12.138], [2.412, 4.269, 5.896], [5.841, 7.704, 11.463], [6.75, 1.51, 9.821], [9.667, 7.594, 5.533], [8.064, 9.692, 5.017], [3.32, 5.586, 9.241], [0.899, 9.18, 8.777], [7.376, 5.182, 8.027], [8.309, 5.843, 9.271], [10.124, 2.887, 12.691], [3.488, 3.972, 9.393], [4.657, 6.544, 25.171], [4.327, 8.294, 26.982], [3.178, 10.044, 26.556], [7.136, 4.794, 26.936], [7.829, 3.717, 20.747], [9.58, 8.297, 26.979], [7.178, 10.048, 24.977], [1.765, 6.527, 21.556], [0.515, 1.294, 25.45], [4.69, 1.696, 11.726], [5.771, 4.793, 25.458], [6.191, 8.346, 23.397], [3.181, 3.044, 26.554], [1.884, 4.8, 26.932], [0.724, 0.936, 23.148], [7.184, 6.538, 24.975], [7.107, 2.137, 18.914], [6.936, 10.205, 22.887], [4.654, 3.044, 25.163], [4.653, 10.047, 25.172], [9.906, 6.548, 25.166], [1.882, 1.294, 26.922], [9.579, 4.8, 26.983], [1.53, 3.037, 22.806], [5.709, 1.316, 23.453], [8.434, 6.544, 26.559], [5.77, 1.296, 25.461], [9.577, 1.29, 26.978], [8.433, 3.045, 26.564], [8.702, 9.666, 22.313], [1.929, 3.048, 24.97], [10.478, 6.615, 22.366], [3.117, 6.453, 22.927], [7.185, 3.045, 24.978], [10.037, 2.98, 22.294], [9.905, 3.048, 25.174], [3.13, 1.516, 22.903], [8.194, 3.598, 22.751], [9.899, 10.044, 25.161], [7.138, 8.294, 26.928], [9.472, 4.325, 16.576], [1.929, 10.041, 24.969], [1.934, 6.544, 24.97], [4.694, 2.897, 22.702], [6.63, 6.555, 22.639], [4.324, 1.299, 26.982], [5.145, 2.374, 18.932], [3.181, 6.543, 26.557], [0.561, 8.29, 23.279], [0.46, 1.039, 16.83], [2.438, 10.02, 22.921], [9.007, 3.635, 18.471], [6.16, 4.487, 23.238], [7.576, 3.574, 16.068], [0.52, 4.798, 25.455], [3.352, 8.401, 23.386], [1.886, 8.296, 26.927], [10.299, 2.643, 16.075], [8.564, 5.655, 22.628], [8.433, 10.044, 26.558], [7.135, 1.298, 26.937], [9.668, 0.812, 21.802], [3.168, 2.832, 18.62], [4.326, 4.79, 26.977], [0.519, 8.298, 25.451], [5.767, 8.296, 25.458], [2.454, 0.504, 16.99], [3.199, 4.268, 22.898], [4.806, 6.378, 21.98], [8.004, 1.553, 22.63], [10.168, 9.928, 20.155], [8.294, 2.016, 14.266], [1.806, 2.623, 20.789], [5.802, 10.346, 21.238], [5.009, 2.848, 20.825], [1.07, 4.877, 16.704], [0.671, 4.941, 23.372], [7.275, 3.123, 14.67], [4.019, 3.811, 15.957], [8.991, 5.377, 12.095], [2.689, 0.169, 15.485], [3.481, 9.531, 15.061], [8.298, 2.842, 19.552], [5.198, 1.741, 16.855], [3.269, 5.57, 17.708], [5.3, 8.627, 19.589], [10.136, 6.847, 18.806], [1.226, 0.39, 14.993], [8.397, 5.608, 13.575], [7.159, 7.557, 20.926], [9.88, 8.307, 18.318], [1.774, 5.349, 17.924], [9.201, 1.738, 20.07], [4.689, 9.937, 20.295], [6.795, 8.033, 19.529], [4.614, 2.387, 15.662], [4.533, 0.44, 19.182], [9.443, 6.008, 17.798], [5.779, 2.599, 14.57], [9.302, 9.63, 18.968], [6.959, 7.137, 18.402], [7.702, 6.872, 13.702], [7.311, 4.319, 13.685], [3.513, 1.599, 14.946], [4.642, 5.01, 16.94], [5.36, 4.279, 18.04], [7.79, 9.377, 19.314], [1.846, 2.858, 19.307], [9.888, 6.695, 20.267], [0.863, 1.994, 18.58], [9.416, 0.056, 17.768], [1.438, 4.428, 19.158], [3.365, 9.697, 21.006], [5.188, 6.064, 16.121]]}, "structure_after_r2SCAN": {"cell_angstrom": [10.5, 10.5, 32.0], "elements": "O Si Si O O Si Si O O Si O O O O O O Si Si O O O O O Si O O O O O Si O O Si Si Si O O O O O Si O Si O O Si O Si O O O O O O Si Si Si O Si O Si O O O O O Si Si Si O O O O O Hf O O O O O Hf O Hf O Hf O O O O Hf O O O O O Hf O Hf Hf O Hf O O Hf Hf O O O O Hf O O Hf O O Hf Hf O Hf Hf O Hf Hf O O O Hf O O O O Hf O Hf O O Hf Hf O O O O O O O O O O O P O O P O P O O O P O P O O P O P P P O O O P O O O O P O O P O O O O O O", "tags": "100010010110110111110011000011111010011100101100100110011100101100100111222212212121221211222221122221211212112212211212111111212112211222111111111111111111111111111111111111111111111111", "positions_angstrom": [[1.215, 3.458, 10.502], [0.858, 0.258, 6.404], [0.683, 7.931, 6.056], [0.767, 7.976, 7.686], [7.412, 2.184, 12.262], [5.648, 7.048, 6.311], [1.409, 3.101, 6.469], [4.266, 5.7, 12.146], [6.904, 7.275, 5.258], [3.253, 1.25, 11.582], [0.448, 9.11, 12.015], [8.52, 2.298, 7.932], [2.026, 7.098, 18.348], [6.401, 10.257, 11.78], [2.857, 6.079, 7.776], [2.943, 10.196, 11.918], [2.673, 6.022, 11.935], [6.326, 1.315, 11.432], [8.374, 8.701, 11.212], [1.986, 8.778, 9.924], [10.346, 3.455, 6.211], [1.143, 9.414, 5.522], [2.336, 2.241, 12.492], [9.68, 9.642, 11.182], [4.306, 6.373, 5.655], [8.108, 4.556, 6.71], [7.948, 8.412, 7.343], [8.141, 2.042, 5.458], [9.375, 0.601, 11.858], [7.779, 2.715, 9.307], [9.914, 5.466, 14.507], [2.32, 5.992, 10.344], [5.464, 6.216, 11.174], [8.178, 8.204, 5.722], [6.799, 8.949, 10.94], [1.36, 10.481, 7.927], [1.685, 6.778, 5.528], [2.886, 1.523, 10.011], [6.484, 9.265, 9.367], [2.453, 7.574, 12.345], [8.206, 0.493, 6.012], [6.148, 6.028, 7.459], [8.992, 1.955, 12.632], [6.993, 0.261, 7.107], [1.769, 4.862, 12.652], [1.997, 8.916, 11.56], [1.627, 2.932, 8.056], [8.802, 3.104, 6.535], [10.081, 9.682, 9.603], [5.395, 8.51, 7.04], [6.852, 3.969, 8.961], [8.726, 3.5, 10.41], [4.823, 6.236, 9.671], [9.749, 0.4, 6.526], [2.838, 5.842, 6.182], [2.345, 2.945, 9.465], [8.272, 5.079, 10.691], [6.764, 5.261, 11.272], [6.639, 9.308, 7.775], [1.596, 1.596, 5.836], [1.252, 3.4, 12.118], [2.412, 4.269, 5.896], [5.911, 7.731, 11.459], [6.861, 1.54, 9.899], [9.667, 7.594, 5.533], [8.064, 9.692, 5.017], [3.41, 5.596, 9.218], [0.899, 9.18, 8.777], [7.376, 5.182, 8.027], [8.348, 5.864, 9.218], [10.267, 2.955, 12.612], [3.583, 3.98, 9.302], [5.639, 6.849, 25.193], [5.309, 8.598, 27.004], [4.16, 10.348, 26.578], [8.118, 5.099, 26.958], [8.706, 4.145, 20.692], [10.562, 8.601, 27.002], [8.16, 10.352, 24.999], [2.692, 6.84, 21.517], [1.496, 1.599, 25.472], [4.803, 1.726, 11.749], [6.753, 5.098, 25.48], [7.163, 8.649, 23.415], [4.163, 3.348, 26.576], [2.865, 5.104, 26.954], [1.6, 1.275, 23.175], [8.166, 6.843, 24.997], [7.945, 2.476, 18.941], [7.868, 10.522, 22.9], [5.636, 3.349, 25.185], [5.635, 10.351, 25.194], [10.888, 6.852, 25.189], [2.864, 1.599, 26.944], [10.561, 5.104, 27.005], [2.432, 3.334, 22.818], [6.643, 1.61, 23.485], [9.416, 6.849, 26.582], [6.751, 1.601, 25.483], [10.559, 1.594, 27.0], [9.415, 3.35, 26.587], [9.66, 10.044, 22.353], [2.911, 3.353, 24.992], [11.413, 6.941, 22.321], [4.01, 6.721, 22.936], [8.166, 3.349, 25.0], [10.909, 3.326, 22.378], [10.887, 3.353, 25.196], [4.005, 1.814, 22.841], [9.056, 3.948, 22.7], [10.881, 10.349, 25.183], [8.12, 8.598, 26.95], [10.156, 4.7, 16.473], [2.911, 10.346, 24.991], [2.915, 6.848, 24.992], [5.578, 3.153, 22.74], [7.54, 6.868, 22.635], [5.305, 1.603, 27.004], [5.971, 2.668, 18.984], [4.163, 6.848, 26.58], [1.56, 8.622, 23.25], [1.096, 1.438, 16.802], [3.273, 10.215, 22.922], [9.773, 4.02, 18.371], [7.094, 4.795, 23.26], [8.247, 3.827, 16.062], [1.502, 5.103, 25.477], [4.286, 8.683, 23.402], [2.868, 8.601, 26.949], [10.95, 3.017, 15.948], [9.495, 5.999, 22.593], [9.414, 10.348, 26.58], [8.117, 1.603, 26.959], [10.552, 1.215, 21.772], [3.986, 3.119, 18.722], [5.308, 5.094, 26.999], [1.5, 8.602, 25.474], [6.749, 8.6, 25.48], [3.051, 0.715, 17.035], [4.11, 4.556, 22.894], [5.712, 6.676, 22.02], [8.821, 1.918, 22.46], [10.947, 10.329, 20.1], [8.67, 2.083, 14.303], [2.482, 2.987, 20.755], [6.621, 10.553, 21.319], [5.923, 3.141, 20.864], [1.801, 5.193, 16.646], [1.633, 5.3, 23.367], [7.821, 3.312, 14.728], [4.574, 3.994, 16.08], [9.254, 5.548, 11.956], [3.268, 0.378, 15.536], [4.019, 9.728, 15.077], [9.139, 3.238, 19.514], [5.843, 1.945, 16.918], [4.04, 5.92, 17.598], [6.118, 8.892, 19.601], [10.949, 7.226, 18.727], [1.824, 0.655, 15.022], [8.801, 5.787, 13.491], [8.022, 7.853, 20.899], [10.682, 8.698, 18.271], [2.541, 5.708, 17.828], [10.114, 2.205, 20.04], [5.529, 10.194, 20.336], [7.616, 8.325, 19.514], [5.192, 2.59, 15.76], [5.418, 0.726, 19.245], [10.232, 6.4, 17.719], [6.308, 2.876, 14.663], [10.064, 9.994, 18.94], [7.777, 7.446, 18.373], [8.042, 7.01, 13.651], [7.859, 4.414, 13.641], [4.116, 1.799, 15.017], [5.36, 5.218, 16.892], [6.093, 4.554, 18.025], [8.575, 9.695, 19.317], [2.614, 3.243, 19.28], [10.773, 7.059, 20.198], [1.633, 2.472, 18.448], [10.094, 0.445, 17.753], [2.276, 4.821, 19.102], [4.183, 9.948, 20.998], [5.986, 6.116, 15.95]]}, "run_times": ["melt and quench of 2 cells with the learned potential PET-MAD, 64 runs (186 atoms): 3,452 to 8,199 s each on 4 vCPUs (AMD EPYC, Intel Xeon).", "r²SCAN relaxation, 126 runs (186 atoms): 158 to 898 s each on 16 vCPUs (AMD EPYC, Intel Xeon).", "HSE06 single point, 4 runs (186 atoms): 742 to 1,096 s each on 16 vCPUs (AMD EPYC)."]}